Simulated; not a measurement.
{"formula": "Sc2O2(SeO3)", "space_group": "P2_1/c", "property": "vacancy", "of": {"defect": "Se vacancy", "charge": 0}, "method": {"name": "r²SCAN supercell, relaxed in a fixed cell", "program": "dft", "known_error": "In 25 pure metals the vacancy's energy was 0.3 eV from the measured one on average and up to 1.1 eV off, and five vacancies other than O's in compounds with a gap were 0.2 to 1.1 eV too low; no alloy or metallic compound was checked, and of magnetic compounds only two oxides, whose O vacancies were 0.3 and 0.9 eV too high."}, "notes": ["It is in a supercell of 128 atoms that repeats every 11.2 Å.", "In the compound the chemical potential of Se is at most its element's, and wherever it is lower, the vacancy costs less by as much.", "Only the neutral defect was calculated, though in a crystal with a gap a charged one may cost less.", "The remaining notes are on the crystal's structure and ground state.", "The gap in r²SCAN is typically 20 to 30% too narrow, by our tests."], "caution": "Some of these results are doubtful; see the notes after them.", "structure": {"cell": {"a": 7.9, "b": 5.277, "c": 11.22, "beta": 113.14}, "sites": [["Sc", "4e", 0.0191, 0.0453, 0.1503], ["Sc", "4e", 0.1984, 0.0199, 0.4989], ["Se", "4e", 0.4047, 0.109, 0.8346], ["O", "4e", 0.0365, 0.7498, 0.5323], ["O", "4e", 0.1118, 0.6386, 0.8209], ["O", "4e", 0.2584, 0.1394, 0.9145], ["O", "4e", 0.2672, 0.2341, 0.6867], ["O", "4e", 0.4531, 0.6473, 0.1008]], "relaxed_in": "r²SCAN", "starting_structure": "a calculated one from the Materials Cloud three-dimensional crystals database, as copied in the data set Massive Atomic Diversity"}, "values": {"formation_energy_with_its_atom_put_in_its_element_eV": 5.43, "element_as": "trigonal Se (space group P3_121)", "change_of_net_moment_muB": 0.0}, "ground_state": {"method": "r²SCAN", "program": "dft", "energy_above_hull_meV_per_atom": 0, "magnetic_order": "none"}, "notes_on_the_results": {"notes": ["With no atom moved, it would take 11.59 eV in a run without spin, and perhaps far less with spin.", "Relaxing moves the nearest atoms: 3 O by 0.02 to 1.26 Å inwards. That counts only the distance from the site, and the whole move is up to 1.69 Å. The distances that shorten by 0.4 Å or more, to under 3.6 Å, are 2 O–O from 2.61 to 1.44 Å, 1 O–Sc from 4.04 to 3.07 Å, 1 O–Sc from 4.77 to 3.28 Å, 1 O–Sc from 4.60 to 3.36 Å, 1 O–O from 4.09 to 3.33 Å and 2 O–O from 4.94 to 3.49 Å.", "The crystal's gap in r²SCAN is 4.69 eV, and the vacancy leaves 2.0 electrons in it, about 1.4 eV above the valence band.", "A learned potential (PET-OMat) gave DFT its first guess. It also pushed the atoms around this vacancy to look for other minima, and the lowest that it reached in that way led DFT to a higher form. DFT also started from the undistorted crystal, and that gave the form that counts. Six further starting structures for DFT had a new bond between two of the vacancy's anions, or one anion moved into the empty site. Those gave no clearly lower form. Also relaxed: the same site from a pushed guess, 0.58 eV higher (its largest move is O's 1.52 Å, its shortest new contact is O–O at 1.40 Å and its highest filled level lies about 1.6 eV above the valence band); the same site from a starting structure with an anion in the empty site, 0.66 eV higher (its largest move is O's 1.68 Å, its shortest new contact is O–O at 1.40 Å and its highest filled level lies about 1.7 eV above the valence band)."]}, "run_times": {"this_property": ["The learned potential PET-OMat, relaxations of a supercell with a vacancy (127 atoms, 1 defect position): 2.4 min on 16 vCPUs (AMD EPYC).", "r²SCAN relaxation in a fixed cell, 9 runs (4 k-points): from 43 s (127 atoms, 9 steps) to 2.7 min (127 atoms, 20 steps) on 16 vCPUs, summing to 16 min.", "r²SCAN single point, 19 runs: from 7 s (32 atoms, 48 k-points) to 85 s (127 atoms, 4 k-points, spin-polarised) on 16 vCPUs, summing to 17 min.", "r²SCAN single point (32 atoms, 16 k-points): 21 s on 4 vCPUs (Intel Xeon).", "Together these used 9.3 vCPU-hours.", "Its runs, timed or not, include those on the perfect crystal, but not any shared ones behind its element's energy."]}}